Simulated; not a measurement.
{"formula": "Pt3GaO8", "space_group": "R-3m", "property": "orbital make-up of the electronic states", "method": {"name": "r²SCAN+rVV10, with Löwdin's projections of the states", "program": "our DFT code", "known_error": "In our tests on 61 crystals, our DFT code and VASP agreed within 0.05 eV on a centre and 1 point on a share nine times in ten, but another choice of orbitals often changes a share by 10 to 60% of itself, and typically moves a centre by 0.1 eV, or by 0.3 for an early metal's d and 0.7 for a metal's p."}, "notes": ["Our DFT code projects the states on free atoms' orbitals, made orthogonal by Löwdin's method, and our own script averages over energy, so counts and shares are approximate.", "A shell's centre is the mean energy of the middle 80% of its filled states, over all its element's atoms, and its marks are the means around their 10% and 90% points. Its count includes its share of the bonds, so a formally empty shell has one too.", "What a shell has below the lowest energy that is counted, as in the 2s bands of N, O and F, is left out, so its count can be short.", "Energies are from the Fermi level, and states are counted down to −12 eV, or −17 for Ga 4s. A shell may have gaps between its marks, so its centre is a mean and needn't be a level. Weight in a distant band can pull a mark far out, and the centre too.", "Densities of states are of both spins, and are converged to about 5%, except beside narrow peaks and in dips. Those at the Fermi level are averaged over about 0.1 eV, so beside a steep edge they take in its tail.", "The rest of the states lies in shells that aren't named, such as most elements' outer s, or in no orbital, as between the atoms. Most metals' empty p shells aren't projected on, so their neighbours' counts and shares take in part of that weight.", "These states are calculated without spin–orbit coupling, which would split Pt 5d.", "The remaining notes are on the crystal's structure and ground state.", "Without a U, r²SCAN+rVV10 can turn an insulating oxide or halide with moments into a metal.", "r²SCAN+rVV10 can give a metal moments that are too large, or that the real one lacks, and can choose the wrong order."], "values": {"filled_shells": {"Pt 5d": {"electrons_per_atom": 7.5, "centre_eV": -3.77, "lower_mark_eV": -7.1, "upper_mark_eV": -0.7}, "Ga 4s": {"electrons_per_atom": 0.6, "centre_eV": -5.41, "lower_mark_eV": -7.8, "upper_mark_eV": -1.4}, "Ga 4p": {"electrons_per_atom": 0.6, "centre_eV": -4.55, "lower_mark_eV": -7.2, "upper_mark_eV": -1.0}, "O 2p": {"electrons_per_atom": 4.8, "centre_eV": -3.69, "lower_mark_eV": -6.9, "upper_mark_eV": -0.8}}, "states_at_the_fermi_level_per_eV_per_atom": 0.51, "mean_states_per_eV_per_atom_in_ranges_from_the_fermi_level": {"−1.5 to 0 eV": 0.77, "−0.3 to 0 eV": 0.6, "0 to 0.3 eV": 0.27, "0 to 1.5 eV": 0.054}, "shares_at_the_fermi_level_percent": {"O 2p": 56, "Pt 5d": 39, "Ga 4p": 1, "Ga 4s": 1, "the rest": 4}, "states_at_the_fermi_level_per_eV_per_atom_of_its_element": {"Pt 5d": 0.79, "Ga 4s": 0.032, "Ga 4p": 0.063, "O 2p": 0.42}}, "structure": {"cell": {"a": 6.154, "c": 12.693}, "sites": [["Pt", "9d", 0.5, 0, 0.5], ["Ga", "3b", 0, 0, 0.5], ["O", "6c", 0, 0, 0.2421], ["O", "18h", 0.166, 0.834, 0.0934]], "relaxed_in": "r²SCAN+rVV10", "starting_structure": "a calculated one from the Alexandria database"}, "ground_state": {"method": "r²SCAN+rVV10", "program": "our DFT code", "energy_above_hull_meV_per_atom": 134, "magnetic_order": "ferromagnetic", "kind_of_order_is_decided_in_this_method": false}, "notes_on_the_results": {"notes": ["Within 1.5 eV of the Fermi level the density of states, per eV and atom and averaged over about 0.1 eV, is highest (1.01) at −1.15 eV. It stays above half of that from −2.93 to −0.08 eV, which reaches beyond those 1.5 eV. Within 1.5 eV of the Fermi level it is lowest (0.000) at +1.15 eV.", "The remaining notes are on the crystal's structure and ground state.", "The crystal's relaxation began in space group C2/m with 12 atoms in the primitive cell, and ended within 0.03 Å of the higher symmetry of space group R-3m.", "The ground state's Fermi level lies about 0.2 eV below a gap of about 2.0 eV, with 1 hole between them for every 12 atoms."]}, "run_times": {"this_property": ["Our DFT code, r²SCAN+rVV10 single point with density of states (12 atoms, 7×7×7 k-mesh, 14×14×14 k-mesh for the density of states, spin-polarised): 75 s on 16 vCPUs (AMD EPYC)."]}}